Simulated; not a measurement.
{"formula": "FeRhIrAl", "space_group": "F-43m", "property": "magnetic moments under pressure", "method": {"name": "r²SCAN, from cells of slightly less and more volume with the shape and atoms relaxed, at 0 K", "program": "dft", "known_error": "In our tests of r²SCAN on three strongly magnetic metals, the net moment's fall with pressure was within 12% of the measured one in two of them, but three times too small in YFe₂, and in 29 crystals whose d ln m/d ln V was 1 or more, another meta-GGA found no magnetic order in half, and typically differed by a factor of two in the rest."}, "notes": ["The values leave out spin–orbit coupling.", "The remaining notes are on the crystal's structure and ground state.", "r²SCAN puts the magnetic metals Cr, Fe and Co too low in energy beside many of their compounds, so one that has been made can seem unstable, most of all where that element is among its competing phases.", "r²SCAN can give a metal moments that are too large, or that the real one lacks, and can choose the wrong order."], "structure": {"cell": {"a": 5.991}, "sites": [["Fe", "4a", 0, 0, 0], ["Rh", "4c", 0.25, 0.25, 0.25], ["Ir", "4d", 0.75, 0.75, 0.75], ["Al", "4b", 0.5, 0.5, 0.5]], "relaxed_in": "r²SCAN", "starting_structure": "a calculated one from the Alexandria database"}, "values": {"log_moment_slope_with_log_volume": 0.42, "hydrostatic_bulk_modulus_GPa": 230}, "ground_state": {"method": "r²SCAN", "program": "dft", "energy_above_hull_meV_per_atom": 3, "magnetic_order": "ferromagnetic"}, "notes_on_the_results": {"notes": ["With 2% less and more volume (steps of 0.02 in ln V), and the shape and atoms relaxed, in the same magnetic order, the pressure changes by +4.80 and −4.39 GPa, which is a bulk modulus of 230 GPa.", "The integral of the spin density's size, which is 1.24 μB per atom, changes by −0.84% when squeezed and by +0.84% when stretched, so d ln m/d ln V is 0.42. The net moment changes by −0.028 and +0.027 μB per formula unit."]}, "run_times": {"this_property": ["r²SCAN relaxation in a fixed cell, 3 runs (4 atoms, 16×16×16 k-mesh, spin-polarised, 1 step): 10 to 12 s each on 16 vCPUs (Intel Xeon), summing to 32 s."]}}